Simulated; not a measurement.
{"formula": "YCu5Au7", "space_group": "Imm2", "property": "Bader charges", "method": {"name": "r²SCAN, with Bader's analysis of the density", "program": "our DFT code", "known_error": "In our tests on over 100 crystals, our DFT code's and VASP's mean charges of an element differed by 0.01 e in the median, and by about 0.3 e at most, in perchlorates, where our DFT code's match a calculation with all the electrons."}, "notes": ["Sites are numbered by element in the order of the structure's list, and are given only where an element's atoms differ by 0.05 e or more.", "A Bader charge is not an oxidation state: in a salt it's usually smaller, and in an alloy it also counts how the atoms share the space.", "Our own script averages the atoms' charges, and gives any maximum of the density on a bond between two like atoms of a non-metal or metalloid to those atoms.", "Electrons between the atoms, as in an electride, count as an atom's unless the density has a maximum there.", "The values leave out spin–orbit coupling."], "values": {"mean_charges_e": {"Y": 1.93, "Cu": 0.24, "Au": -0.44}, "charges_of_unlike_sites_e": {"Cu1": 0.19, "Cu2": 0.25, "Au1": -0.33, "Au2": -0.51, "Au3": -0.42, "Au4": -0.53, "Au5": -0.39}, "mean_basin_volumes_Å3": {"Y": 14.6, "Cu": 11.5, "Au": 19.7}}, "structure": {"cell": {"a": 5.17, "b": 8.994, "c": 9.017}, "sites": [["Y", "2a", 0, 0, 0], ["Cu", "2b", 0, 0.5, 0.2603], ["Cu", "8e", 0.2485, 0.2545, 0.2423], ["Au", "2a", 0, 0, 0.3398], ["Au", "2a", 0, 0, 0.6674], ["Au", "2b", 0, 0.5, 0.7198], ["Au", "4d", 0, 0.2999, 0.4869], ["Au", "4d", 0, 0.3394, 0.9972]], "relaxed_in": "r²SCAN", "starting_structure": "a calculated one from the Alexandria database"}, "ground_state": {"method": "r²SCAN", "program": "our DFT code", "energy_above_hull_meV_per_atom": 6, "magnetic_order": "none"}, "run_times": {"this_property": ["Our DFT code, r²SCAN single point with Bader charges (13 atoms, 500 k-points): 31 s on 16 vCPUs (AMD EPYC)."]}}